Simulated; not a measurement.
{"formula": "LiAgUCl6", "space_group": "P-31c", "property": "Bader charges", "method": {"name": "r²SCAN+U (U = 1 eV on uranium), with Bader's analysis of the density", "program": "our DFT code", "known_error": "In our tests on over 100 crystals, our DFT code's and VASP's mean charges of an element differed by 0.01 e in the median, and by about 0.3 e at most, in perchlorates, where our DFT code's match a calculation with all the electrons."}, "notes": ["A Bader charge is not an oxidation state: in a salt it's usually smaller, and in an alloy it also counts how the atoms share the space.", "Our own script averages the atoms' charges, and gives any maximum of the density on a bond between two like atoms of a non-metal or metalloid to those atoms.", "The values leave out spin–orbit coupling.", "The remaining notes are on the crystal's structure and ground state.", "The ground state's moments on uranium are the spins alone, without the orbital moments that spin–orbit coupling brings. The real moments on uranium, and their order, may be quite different, or they may vanish.", "In our tests on UO₂, CeO₂ and CeF₃, the gap in r²SCAN+U was about 1 to 3 eV too narrow (against the measured gaps in Chen and Kaltsoyannis, J. Phys. Chem. C 126, 11426, 2022; Lukens et al., Chemical Science, 2023; and Itoh et al., Journal of Luminescence, 2009).", "With spin–orbit coupling a gap in r²SCAN+U is usually too narrow, so it needn't be nearer the real one than the gap without.", "r²SCAN+U can choose the wrong magnetic order, or give one to a crystal that really has none."], "caution": "The crystal's structure or ground state is in some doubt; see the notes after the results.", "structure": {"cell": {"a": 6.586, "c": 12.172}, "sites": [["Li", "2c", "1/3", "2/3", 0.25], ["Ag", "2b", 0, 0, 0], ["U", "2d", "2/3", "1/3", 0.25], ["Cl", "12i", 0.0059, 0.35, 0.1279]], "relaxed_in": "r²SCAN+U (U = 1 eV on uranium)", "starting_structure": "a calculated one from the Alexandria database"}, "values": {"mean_charges_e": {"Li": 0.92, "Ag": 0.68, "U": 2.43, "Cl": -0.67}, "mean_basin_volumes_Å3": {"Li": 3.7, "Ag": 20.0, "U": 19.0, "Cl": 30.8}}, "ground_state": {"method": "r²SCAN+U", "program": "our DFT code", "energy_above_hull_meV_per_atom": 4, "magnetic_order": "ferromagnetic", "kind_of_order_is_decided_in_this_method": false}, "notes_on_the_results": {"notes": ["The remaining notes are on the crystal's structure and ground state.", "The magnetic order is undecided, since the lowest states are too close to rank with confidence.", "The gap depends on the order: in r²SCAN+U and on the same k-points, another state, with opposed spins and no net moment, has a gap that is 0.08 eV wider."]}, "run_times": {"this_property": ["Our DFT code, r²SCAN+U single point with Bader charges (18 atoms, 108 k-points, spin-polarised): 40 s on 16 vCPUs (Intel Xeon)."]}}